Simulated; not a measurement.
{"formula": "LiMnHfS4", "space_group": "Imma", "property": "effective masses", "method": {"name": "r²SCAN without spin–orbit coupling or phonons, as the bare bands' conductivity masses, averaged over each edge's carriers at 300 K", "program": "The DFT code and BoltzTraP2 26.3.1", "known_error": "We have no test on magnets, whose masses depend strongly on the functional."}, "notes": ["A carrier's mass is the harmonic mean over directions.", "The distance to the next band is the least at one k-point, among the states within 0.1 eV of the edge.", "The moments are held in their order, which a real crystal may have lost at 300 K. Another order, even of nearly the same energy, can halve or double a heavy mass.", "Coordinates of k are in the reciprocal axes of the conventional cell.", "The remaining notes are on the crystal's structure and ground state.", "r²SCAN can choose the wrong magnetic order, or give one to a crystal that really has none."], "caution": "Some of these results are doubtful; see the notes after them.", "structure": {"cell": {"a": 7.116, "b": 7.296, "c": 10.816}, "sites": [["Li", "4e", 0, 0.25, 0.6391], ["Mn", "4c", 0.25, 0.25, 0.25], ["Hf", "4a", 0, 0, 0], ["S", "8h", 0, 0.0307, 0.2394], ["S", "8i", 0.2435, 0.25, 0.0007]], "relaxed_in": "r²SCAN", "starting_structure": "a calculated one from the Alexandria database"}, "values": {"electron_mass_mₑ": 0.96, "electron_masses_by_direction_mₑ": {"along a": 0.59, "along c": 0.95, "along b": 2.7}, "electron_density_of_states_mass_mₑ": 1.3, "effective_density_of_conduction_states_at_300_K_per_cm3": 3.7e+19, "conduction_bottom_at": "zone-boundary point k = (0.5, 0, 0.5)", "distance_to_the_next_conduction_band_of_its_spin_eV": 1.38, "hole_mass_mₑ": 1.5, "hole_masses_by_direction_mₑ": {"along c": 1.0, "along a": 1.5, "along b": 3.4}, "hole_density_of_states_mass_mₑ": 6.1, "effective_density_of_valence_states_at_300_K_per_cm3": 3.8e+20, "valence_top_at": "zone-boundary point k = (0.5, 0, 0.5)", "distance_to_the_next_valence_band_of_its_spin_eV": 0.28}, "ground_state": {"method": "r²SCAN", "program": "dft", "energy_above_hull_meV_per_atom": 26, "magnetic_order": "antiferromagnetic"}, "notes_on_the_results": {"notes": ["The gap of these bands, 0.43 eV, is well under HSE06's, 1.09, but HSE06 can overstate the gaps of such compounds, so either may be the nearer.", "The real crystal may be a metal, without these band edges.", "The remaining notes are on the crystal's structure and ground state.", "Without a U, the gap in r²SCAN of a compound with moments on an open d shell can be several times too narrow."]}, "run_times": {"this_property": ["r²SCAN single point with band energies, 7 runs (14 atoms, 144 k-points, spin-polarised): from 12 s (bands at 58 k-points) to 50 s (bands at 320 k-points) on 16 vCPUs, summing to 3.7 min.", "BoltzTraP2, band interpolation and Boltzmann transport (14 atoms, 10 bands, 660 irreducible k-points): 39 s on 4 vCPUs (Intel Xeon).", "Together these used 62 vCPU-minutes."]}}